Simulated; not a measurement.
{"formula": "SrFe12B6", "space_group": "R-3m", "property": "plasma frequency and Fermi velocity", "method": {"name": "r²SCAN", "program": "The DFT code and BoltzTraP2 26.3.1", "known_error": "In our tests on 28 metals, its plasma frequencies missed the measured ones by 13% in the median and were mostly too high, most of all in the magnets Fe and FeSn, at 1.7 and 2.6 times the measured."}, "notes": ["BoltzTraP2 interpolated the bands from 891 irreducible k-points. The sums over the Fermi surface are at 300 K, without spin–orbit coupling. The plasma frequency is Drude's, unscreened. All electrons are taken to have one mean free path λ, which isn't calculated. Correlations that make electrons heavier are left out.", "These are the figures of the magnetic order that is given, and can change much with that order.", "The remaining notes are on the crystal's structure and ground state.", "r²SCAN puts the magnetic metals Cr, Fe and Co too low in energy beside many of their compounds, so one that has been made can seem unstable, most of all where that element is among its competing phases.", "r²SCAN can give a metal moments that are too large, or that the real one lacks, and can choose the wrong order."], "values": {"plasma_frequency_eV": 3.08, "rms_fermi_velocity_1e5_m_per_s": 2.82, "resistivity_times_mean_free_path_1e-16_ohm_m2": 16.9, "lowest_plasma_frequency_eV": 3.06, "highest_plasma_frequency_eV": 3.14, "resistivity_times_mean_free_path_along_best_axis_1e-16_ohm_m2": 15.1, "resistivity_times_mean_free_path_along_worst_axis_1e-16_ohm_m2": 17.9, "spin_polarisation_of_current_percent": 56}, "structure": {"cell": {"a": 9.724, "c": 7.501}, "sites": [["Sr", "3a", 0, 0, 0], ["Fe", "18g", 0.3707, 0, 0.5], ["Fe", "18h", 0.0896, 0.9104, 0.3668], ["B", "18h", 0.1501, 0.8499, 0.619]], "relaxed_in": "r²SCAN", "starting_structure": "a guess, made by putting other elements into another crystal's structure, and relaxing or resizing it with learned potentials"}, "ground_state": {"method": "r²SCAN", "program": "dft", "energy_above_hull_meV_per_atom": 119, "magnetic_order": "ferromagnetic"}, "notes_on_the_results": {"notes": ["The plasma frequency is 3.06 eV in the ab plane and 3.14 along c, with a root mean square of 3.08.", "The resistivity times λ is 17.9 × 10⁻¹⁶ Ω m² in the ab plane and 15.1 along c, with a harmonic mean of 16.9.", "The mean plasma frequency is 2.72 eV for the majority spin and 1.45 eV for the minority spin, which add in squares. In these sums the two spins have 0.19 and 0.31 states per eV and atom, with root-mean-square velocities of 4.04 and 1.68 × 10⁵ m/s. With one relaxation time, the current's spin polarisation is 56%, in favour of the majority spin."]}, "run_times": {"this_property": ["r²SCAN single point with band energies, 13 runs (19 atoms, 448 k-points, spin-polarised): from 20 s (bands at 172 k-points) to 2.1 min (bands at 297 k-points) on 16 vCPUs, summing to 12 min.", "BoltzTraP2, band interpolation and Boltzmann transport, 4 runs (19 atoms): from 4 s (20 bands, 60 irreducible k-points) to 8 s (20 bands, 891 irreducible k-points) on 4 vCPUs, summing to 25 s.", "Together these used 3.3 vCPU-hours."]}}